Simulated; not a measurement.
{"material": "amorphous Zr₀.₉Sc₀.₁O₁.₉₅ on GaN", "family": "amorphous insulators on GaN and silicon carbide", "design": {"channel": "GaN", "host": "Zr", "guest": "Sc", "share": 0.1, "nitrogen": 0}, "what": "one periodic stack of amorphous Zr₀.₉Sc₀.₁O₁.₉₅ and GaN(0001), with two interfaces", "formula": "Ga120Sc4Zr32H18N120O79", "method": "Quenched from the melt with the learned potential PET-MAD, and partly relaxed in r²SCAN with the channel's inner planes held. The barriers use this stack's line-up, HSE06 edges for the channel, and dielectric-dependent PBE0 edges for the vibrating glass. The channel is two mirrored halves, whose backs are capped with hydrogen and face each other across a gap.", "check_against_measurements": {"summary": "Barriers for holes were compared with 18 photoemission values from three groups, mostly of simple oxides on GaN. A change of insulator within one group's values was 0.63 eV off, against 1.03 eV for predicting no change, but among the metal oxides alone it was hardly better than predicting no change. Barriers for electrons failed the same check (1.6 eV off, no better than no change), and oxynitrides, the interface's own dipole and the other properties are unchecked.", "properties": {"barrier for holes": {"bar": "missed, with an error in a change of 0.63 eV, where 0.5 was allowed and predicting no change gives 1.03", "least_change_taken_as_resolved": "0.65 eV"}}, "failed": {"barrier for electrons": "an error in a change of 1.63 eV, against a bar of 0.50 and 1.60 for predicting no change"}}, "known_limit": "Against 12 measured cases on GaN and SiC, ten of this method's conduction edges were within about 0.8 eV, as often high as low. MgO's was about 3 eV too low, and that of an oxide of Al and Ti 1.5 eV too high. So a change in the barrier for electrons between insulators was no better than predicting none.", "caveats": ["By our own rule, a cell is partly crystallised if its cations' strongest Bragg peak is over half a perfect crystal's. Glassy ones have 0.15 to 0.4 of it, and some lie between.", "The hybrid's gaps of these glasses can miss those of real films by about 2 eV either way. Silica's is 9.9 eV against a measured 8.9 (Afanas'ev and Stesmans, 2000), and MgO's barriers on GaN are 2.3 eV for holes and 0.1 for electrons, against a measured 1.2 and 2.8 (Supardan and colleagues, 2019)."], "against_photoemission": "This very pair wasn't compared. In the check's ZrO₂ on GaN, the insulator's conduction edge over the channel's valence edge is 0.32 eV below one group's measured value, and the barrier for holes is 0.75 eV above one group's measured value. This design may miss by another amount.", "quench_ps": 13.8, "partly_crystallised": false, "strongest_bragg_peak_of_the_cations": 0.233, "barriers_ev": {"electrons": 1.775, "holes": 0.691}, "r2scan_gap_at_one_k_point_ev": 2.289, "largest_force_left_ev_angstrom": 0.107, "structure_from_learned_potential": {"lattice_angstrom": [[9.567, 5.524, 0.0], [-9.567, 5.524, 0.0], [0.0, 0.0, 46.767]], "sites_fractional": [["Ga", 0.0003, 0.4982, 0.5972], ["Ga", 0.1657, 0.8302, 0.6001], ["Ga", 0.0009, 0.9993, 0.5987], ["Ga", 0.1656, 0.3327, 0.5982], ["Ga", 0.3379, 0.6683, 0.5997], ["Ga", 0.3301, 0.1654, 0.5998], ["Ga", 0.4982, 0.4982, 0.5997], ["Ga", 0.6705, 0.8316, 0.6008], ["Ga", 0.5021, 0.0012, 0.6012], ["Ga", 0.6636, 0.3334, 0.6005], ["Ga", 0.8352, 0.6661, 0.6], ["Ga", 0.8324, 0.1671, 0.5996], ["N", 0.1704, 0.6671, 0.5858], ["N", 0.334, 0.9999, 0.5869], ["N", 0.1664, 0.1662, 0.5857], ["N", 0.3333, 0.4997, 0.5857], ["N", 0.5047, 0.8358, 0.5873], ["N", 0.4965, 0.3311, 0.5864], ["N", 0.6669, 0.6636, 0.5863], ["N", 0.8332, 0.9994, 0.5864], ["N", 0.6645, 0.1676, 0.5862], ["N", 0.8313, 0.4981, 0.5863], ["N", 0.0009, 0.8325, 0.5858], ["N", 0.9989, 0.3309, 0.585], ["Ga", 0.1678, 0.6674, 0.5442], ["Ga", 0.3338, 0.0001, 0.5449], ["Ga", 0.1669, 0.1665, 0.5441], ["Ga", 0.3337, 0.5002, 0.5442], ["Ga", 0.5011, 0.8342, 0.545], ["Ga", 0.4996, 0.333, 0.5446], ["Ga", 0.6669, 0.6663, 0.5446], ["Ga", 0.833, 0.9998, 0.5446], ["Ga", 0.666, 0.1668, 0.5447], ["Ga", 0.8324, 0.4996, 0.5444], ["Ga", 0.0003, 0.8331, 0.5443], ["Ga", 0.9995, 0.3325, 0.5438], ["N", 0.0, 0.5, 0.5307], ["N", 0.1667, 0.8333, 0.5307], ["N", 0.0, 0.0, 0.5307], ["N", 0.1667, 0.3333, 0.5307], ["N", 0.3333, 0.6667, 0.5307], ["N", 0.3333, 0.1667, 0.5307], ["N", 0.5, 0.5, 0.5307], ["N", 0.6667, 0.8333, 0.5307], ["N", 0.5, 0.0, 0.5307], ["N", 0.6667, 0.3333, 0.5307], ["N", 0.8333, 0.6667, 0.5307], ["N", 0.8333, 0.1667, 0.5307], ["Ga", 0.0, 0.5, 0.4889], ["Ga", 0.1667, 0.8333, 0.4889], ["Ga", 0.0, 0.0, 0.4889], ["Ga", 0.1667, 0.3333, 0.4889], ["Ga", 0.3333, 0.6667, 0.4889], ["Ga", 0.3333, 0.1667, 0.4889], ["Ga", 0.5, 0.5, 0.4889], ["Ga", 0.6667, 0.8333, 0.4889], ["Ga", 0.5, 0.0, 0.4889], ["Ga", 0.6667, 0.3333, 0.4889], ["Ga", 0.8333, 0.6667, 0.4889], ["Ga", 0.8333, 0.1667, 0.4889], ["N", 0.1667, 0.6667, 0.4752], ["N", 0.3333, 1.0, 0.4752], ["N", 0.1667, 0.1667, 0.4752], ["N", 0.3333, 0.5, 0.4752], ["N", 0.5, 0.8333, 0.4752], ["N", 0.5, 0.3333, 0.4752], ["N", 0.6667, 0.6667, 0.4752], ["N", 0.8333, 1.0, 0.4752], ["N", 0.6667, 0.1667, 0.4752], ["N", 0.8333, 0.5, 0.4752], ["N", 0.0, 0.8333, 0.4752], ["N", 1.0, 0.3333, 0.4752], ["Ga", 0.1667, 0.6667, 0.4333], ["Ga", 0.3333, 1.0, 0.4333], ["Ga", 0.1667, 0.1667, 0.4333], ["Ga", 0.3333, 0.5, 0.4333], ["Ga", 0.5, 0.8333, 0.4333], ["Ga", 0.5, 0.3333, 0.4333], ["Ga", 0.6667, 0.6667, 0.4333], ["Ga", 0.8333, 1.0, 0.4333], ["Ga", 0.6667, 0.1667, 0.4333], ["Ga", 0.8333, 0.5, 0.4333], ["Ga", 0.0, 0.8333, 0.4333], ["Ga", 1.0, 0.3333, 0.4333], ["N", 0.0, 0.5, 0.4197], ["N", 0.1667, 0.8333, 0.4197], ["N", 0.0, 0.0, 0.4197], ["N", 0.1667, 0.3333, 0.4197], ["N", 0.3333, 0.6667, 0.4197], ["N", 0.3333, 0.1667, 0.4197], ["N", 0.5, 0.5, 0.4197], ["N", 0.6667, 0.8333, 0.4197], ["N", 0.5, 0.0, 0.4197], ["N", 0.6667, 0.3333, 0.4197], ["N", 0.8333, 0.6667, 0.4197], ["N", 0.8333, 0.1667, 0.4197], ["Ga", 0.0, 0.5, 0.3778], ["Ga", 0.1667, 0.8333, 0.3778], ["Ga", 0.0, 0.0, 0.3778], ["Ga", 0.1667, 0.3333, 0.3778], ["Ga", 0.3333, 0.6667, 0.3778], ["Ga", 0.3333, 0.1667, 0.3778], ["Ga", 0.5, 0.5, 0.3778], ["Ga", 0.6667, 0.8333, 0.3778], ["Ga", 0.5, 0.0, 0.3778], ["Ga", 0.6667, 0.3333, 0.3778], ["Ga", 0.8333, 0.6667, 0.3778], ["Ga", 0.8333, 0.1667, 0.3778], ["N", 0.1667, 0.6667, 0.3641], ["N", 0.3333, 1.0, 0.3641], ["N", 0.1667, 0.1667, 0.3641], ["N", 0.3333, 0.5, 0.3641], ["N", 0.5, 0.8333, 0.3641], ["N", 0.5, 0.3333, 0.3641], ["N", 0.6667, 0.6667, 0.3641], ["N", 0.8333, 1.0, 0.3641], ["N", 0.6667, 0.1667, 0.3641], ["N", 0.8333, 0.5, 0.3641], ["N", 0.0, 0.8333, 0.3641], ["N", 1.0, 0.3333, 0.3641], ["H", 0.3333, 1.0, 0.3423], ["H", 0.1667, 0.1667, 0.3423], ["H", 0.3333, 0.5, 0.3423], ["H", 0.5, 0.8333, 0.3423], ["H", 0.6667, 0.6667, 0.3423], ["H", 0.6667, 0.1667, 0.3423], ["H", 0.8333, 0.5, 0.3423], ["H", 0.0, 0.8333, 0.3423], ["H", 1.0, 0.3333, 0.3423], ["Ga", 0.9995, 0.5035, 0.0061], ["Ga", 0.1672, 0.8397, 0.9996], ["Ga", 0.0037, 0.003, 0.9973], ["Ga", 0.1719, 0.3319, 0.9995], ["Ga", 0.3329, 0.6677, 0.9982], ["Ga", 0.3419, 0.1713, 0.0023], ["Ga", 0.5025, 0.5049, 0.002], ["Ga", 0.6587, 0.8332, 0.9997], ["Ga", 0.4972, 0.9996, 0.9974], ["Ga", 0.6697, 0.331, 0.9975], ["Ga", 0.8319, 0.671, 0.9995], ["Ga", 0.8297, 0.1669, 0.0061], ["N", 0.1655, 0.6701, 0.0134], ["N", 0.3368, 0.0014, 0.0144], ["N", 0.1678, 0.1641, 0.0138], ["N", 0.33, 0.5012, 0.0141], ["N", 0.4971, 0.8359, 0.0136], ["N", 0.5107, 0.34, 0.0146], ["N", 0.6678, 0.6729, 0.0144], ["N", 0.834, 0.0011, 0.0127], ["N", 0.6626, 0.1635, 0.0143], ["N", 0.8319, 0.5024, 0.013], ["N", 0.9986, 0.8365, 0.0133], ["N", 0.0014, 0.3346, 0.0124], ["Ga", 0.169, 0.6694, 0.0558], ["Ga", 0.3343, 1.0, 0.0555], ["Ga", 0.1664, 0.1652, 0.0554], ["Ga", 0.3332, 0.5008, 0.0554], ["Ga", 0.4998, 0.8343, 0.055], ["Ga", 0.5019, 0.3345, 0.0557], ["Ga", 0.6669, 0.6676, 0.0557], ["Ga", 0.8336, 0.9978, 0.0555], ["Ga", 0.6634, 0.1656, 0.056], ["Ga", 0.8309, 0.5002, 0.0556], ["Ga", 0.0001, 0.8341, 0.0549], ["Ga", 0.0017, 0.3335, 0.0566], ["N", 0.0, 0.5, 0.0692], ["N", 0.1667, 0.8333, 0.0692], ["N", 0.0, 0.0, 0.0692], ["N", 0.1667, 0.3333, 0.0692], ["N", 0.3333, 0.6667, 0.0692], ["N", 0.3333, 0.1667, 0.0692], ["N", 0.5, 0.5, 0.0692], ["N", 0.6667, 0.8333, 0.0692], ["N", 0.5, 0.0, 0.0692], ["N", 0.6667, 0.3333, 0.0692], ["N", 0.8333, 0.6667, 0.0692], ["N", 0.8333, 0.1667, 0.0692], ["Ga", 0.0, 0.5, 0.1111], ["Ga", 0.1667, 0.8333, 0.1111], ["Ga", 0.0, 0.0, 0.1111], ["Ga", 0.1667, 0.3333, 0.1111], ["Ga", 0.3333, 0.6667, 0.1111], ["Ga", 0.3333, 0.1667, 0.1111], ["Ga", 0.5, 0.5, 0.1111], ["Ga", 0.6667, 0.8333, 0.1111], ["Ga", 0.5, 0.0, 0.1111], ["Ga", 0.6667, 0.3333, 0.1111], ["Ga", 0.8333, 0.6667, 0.1111], ["Ga", 0.8333, 0.1667, 0.1111], ["N", 0.1667, 0.6667, 0.1248], ["N", 0.3333, 1.0, 0.1248], ["N", 0.1667, 0.1667, 0.1248], ["N", 0.3333, 0.5, 0.1248], ["N", 0.5, 0.8333, 0.1248], ["N", 0.5, 0.3333, 0.1248], ["N", 0.6667, 0.6667, 0.1248], ["N", 0.8333, 1.0, 0.1248], ["N", 0.6667, 0.1667, 0.1248], ["N", 0.8333, 0.5, 0.1248], ["N", 0.0, 0.8333, 0.1248], ["N", 1.0, 0.3333, 0.1248], ["Ga", 0.1667, 0.6667, 0.1666], ["Ga", 0.3333, 1.0, 0.1666], ["Ga", 0.1667, 0.1667, 0.1666], ["Ga", 0.3333, 0.5, 0.1666], ["Ga", 0.5, 0.8333, 0.1666], ["Ga", 0.5, 0.3333, 0.1666], ["Ga", 0.6667, 0.6667, 0.1666], ["Ga", 0.8333, 1.0, 0.1666], ["Ga", 0.6667, 0.1667, 0.1666], ["Ga", 0.8333, 0.5, 0.1666], ["Ga", 0.0, 0.8333, 0.1666], ["Ga", 1.0, 0.3333, 0.1666], ["N", 0.0, 0.5, 0.1803], ["N", 0.1667, 0.8333, 0.1803], ["N", 0.0, 0.0, 0.1803], ["N", 0.1667, 0.3333, 0.1803], ["N", 0.3333, 0.6667, 0.1803], ["N", 0.3333, 0.1667, 0.1803], ["N", 0.5, 0.5, 0.1803], ["N", 0.6667, 0.8333, 0.1803], ["N", 0.5, 0.0, 0.1803], ["N", 0.6667, 0.3333, 0.1803], ["N", 0.8333, 0.6667, 0.1803], ["N", 0.8333, 0.1667, 0.1803], ["Ga", 0.0, 0.5, 0.2221], ["Ga", 0.1667, 0.8333, 0.2221], ["Ga", 0.0, 0.0, 0.2221], ["Ga", 0.1667, 0.3333, 0.2221], ["Ga", 0.3333, 0.6667, 0.2221], ["Ga", 0.3333, 0.1667, 0.2221], ["Ga", 0.5, 0.5, 0.2221], ["Ga", 0.6667, 0.8333, 0.2221], ["Ga", 0.5, 0.0, 0.2221], ["Ga", 0.6667, 0.3333, 0.2221], ["Ga", 0.8333, 0.6667, 0.2221], ["Ga", 0.8333, 0.1667, 0.2221], ["N", 0.1667, 0.6667, 0.2358], ["N", 0.3333, 1.0, 0.2358], ["N", 0.1667, 0.1667, 0.2358], ["N", 0.3333, 0.5, 0.2358], ["N", 0.5, 0.8333, 0.2358], ["N", 0.5, 0.3333, 0.2358], ["N", 0.6667, 0.6667, 0.2358], ["N", 0.8333, 1.0, 0.2358], ["N", 0.6667, 0.1667, 0.2358], ["N", 0.8333, 0.5, 0.2358], ["N", 0.0, 0.8333, 0.2358], ["N", 1.0, 0.3333, 0.2358], ["H", 0.3333, 1.0, 0.2576], ["H", 0.1667, 0.1667, 0.2576], ["H", 0.3333, 0.5, 0.2576], ["H", 0.5, 0.8333, 0.2576], ["H", 0.6667, 0.6667, 0.2576], ["H", 0.6667, 0.1667, 0.2576], ["H", 0.8333, 0.5, 0.2576], ["H", 0.0, 0.8333, 0.2576], ["H", 1.0, 0.3333, 0.2576], ["O", 0.1095, 0.6107, 0.6858], ["O", 0.0128, 0.0868, 0.8833], ["Zr", 0.4903, 0.3399, 0.668], ["O", 0.5036, 0.1848, 0.9102], ["Zr", 0.3731, 0.5153, 0.8849], ["O", 0.5005, 0.0148, 0.6414], ["O", 0.5532, 0.6453, 0.8555], ["Zr", 0.6345, 0.5326, 0.7901], ["O", 0.9118, 0.1474, 0.744], ["O", 0.3086, 0.595, 0.7457], ["Zr", 0.0855, 0.7182, 0.8331], ["O", 0.9503, 0.019, 0.6906], ["O", 0.2211, 0.3709, 0.9107], ["O", 0.4941, 0.1703, 0.6837], ["Zr", 0.4923, 0.2983, 0.8739], ["O", 0.1397, 0.1631, 0.818], ["O", 0.0614, 0.4336, 0.739], ["O", 0.8284, 0.839, 0.7437], ["O", 0.4237, 0.697, 0.8995], ["Sc", 0.5203, 0.6482, 0.6653], ["Zr", 0.5983, 0.1998, 0.7698], ["O", 0.7288, 0.3051, 0.9626], ["O", 0.2951, 0.8056, 0.8466], ["O", 0.817, 0.9107, 0.8475], ["Zr", 0.9374, 0.8201, 0.7804], ["O", 0.1123, 0.3619, 0.7921], ["Zr", 0.1011, 0.0145, 0.8511], ["O", 0.3352, 0.8941, 0.9087], ["O", 0.5888, 0.5018, 0.6933], ["Zr", 0.1805, 0.5133, 0.6608], ["O", 0.7854, 0.6876, 0.8141], ["O", 0.9614, 0.5185, 0.8443], ["O", 0.9842, 0.7935, 0.8627], ["O", 0.5725, 0.9234, 0.849], ["Zr", 0.4334, 0.7258, 0.8342], ["O", 0.4895, 0.5052, 0.9637], ["Zr", 0.4378, 0.982, 0.8716], ["O", 0.0753, 0.8913, 0.8148], ["O", 0.49, 0.4865, 0.6394], ["Zr", 0.7357, 0.997, 0.8162], ["O", 0.3118, 0.1604, 0.6411], ["O", 0.644, 0.3334, 0.6404], ["O", 0.608, 0.3462, 0.7951], ["Zr", 0.7925, 0.3434, 0.8572], ["O", 0.8008, 0.3288, 0.8978], ["Sc", 0.4539, 0.8194, 0.9328], ["O", 0.8244, 0.3812, 0.685], ["O", 0.741, 0.1114, 0.6982], ["Zr", 0.4915, 0.7203, 0.7652], ["O", 0.0646, 0.6683, 0.7914], ["Zr", 0.681, 0.1888, 0.9274], ["O", 0.8214, 0.1627, 0.8493], ["Zr", 0.3684, 0.3466, 0.9405], ["O", 0.2834, 0.2549, 0.6935], ["O", 0.3309, 0.6822, 0.7962], ["O", 0.0743, 0.3245, 0.6902], ["Zr", 0.1071, 0.1733, 0.6677], ["O", 0.3933, 0.2023, 0.9644], ["O", 0.5745, 0.1858, 0.855], ["Sc", 0.1465, 0.5541, 0.7755], ["O", 0.2696, 0.5266, 0.8482], ["O", 0.4895, 0.4357, 0.905], ["Zr", 0.0641, 0.1771, 0.924], ["O", 0.1742, 0.2975, 0.9615], ["O", 0.8219, 0.6863, 0.9608], ["O", 0.6879, 0.7779, 0.6941], ["O", 0.5959, 0.798, 0.8036], ["O", 0.6616, 0.0956, 0.7933], ["Zr", 0.734, 0.6511, 0.7239], ["Zr", 0.7883, 0.019, 0.8817], ["O", 0.6827, 0.4643, 0.8608], ["O", 0.9715, 0.0031, 0.9573], ["O", 0.7666, 0.8169, 0.8991], ["O", 0.4395, 0.4914, 0.8016], ["O", 0.5017, 0.015, 0.9573], ["O", 0.0974, 0.0021, 0.7592], ["O", 0.8113, 0.6164, 0.7616], ["Zr", 0.9347, 0.5767, 0.6685], ["O", 0.6476, 0.8396, 0.9596], ["Sc", 0.7706, 0.9637, 0.7217], ["O", 0.5876, 0.8844, 0.7423], ["Zr", 0.3174, 0.9964, 0.6617], ["O", 0.8917, 0.7077, 0.6934], ["O", 0.3427, 0.5427, 0.6887], ["Zr", 0.231, 0.4211, 0.7224], ["O", 0.3499, 0.337, 0.8563], ["Zr", 0.253, 0.1042, 0.73], ["O", 0.6844, 0.8048, 0.6399], ["O", 0.0048, 0.003, 0.6385], ["Zr", 0.8567, 0.8392, 0.6648], ["Zr", 0.3163, 0.0247, 0.9364], ["O", 0.1787, 0.8366, 0.6392], ["O", 0.8572, 0.1291, 0.9215], ["Zr", 0.2632, 0.3783, 0.8216], ["Zr", 0.8024, 0.828, 0.9411], ["O", 0.226, 0.2681, 0.7479], ["O", 0.2096, 0.9742, 0.6969], ["O", 0.6078, 0.0049, 0.9014], ["O", 0.2938, 0.0604, 0.8635], ["O", 0.8119, 0.1714, 0.6379], ["O", 0.0161, 0.5071, 0.6363], ["O", 0.1799, 0.8889, 0.9625], ["O", 0.3288, 0.6928, 0.9607], ["O", 0.7492, 0.3112, 0.7439], ["Zr", 0.76, 0.7072, 0.8588], ["Zr", 0.8844, 0.2945, 0.7195], ["O", 0.2228, 0.1311, 0.9216], ["O", 0.8627, 0.6802, 0.6393], ["O", 0.3548, 0.6551, 0.6392], ["O", 0.5661, 0.5892, 0.7527], ["Zr", 0.6798, 0.1808, 0.664], ["Zr", 0.0493, 0.1594, 0.775], ["O", 0.4142, 0.1212, 0.7497], ["O", 0.8864, 0.9821, 0.7924], ["O", 0.1543, 0.3299, 0.6379]]}, "structure_after_r2scan": {"lattice_angstrom": [[9.567, 5.524, 0.0], [-9.567, 5.524, 0.0], [0.0, 0.0, 46.767]], "sites_fractional": [["Ga", 0.0001, 0.4981, 0.5974], ["Ga", 0.1662, 0.8306, 0.6001], ["Ga", 0.001, 0.9994, 0.5991], ["Ga", 0.1655, 0.3326, 0.5985], ["Ga", 0.3375, 0.6675, 0.6001], ["Ga", 0.3304, 0.1651, 0.6001], ["Ga", 0.4982, 0.498, 0.5998], ["Ga", 0.6702, 0.8308, 0.6011], ["Ga", 0.5018, 0.0009, 0.6013], ["Ga", 0.6637, 0.3333, 0.6007], ["Ga", 0.8357, 0.6663, 0.6], ["Ga", 0.8321, 0.1667, 0.5999], ["N", 0.1704, 0.6669, 0.5859], ["N", 0.3344, 0.0001, 0.5868], ["N", 0.1666, 0.1663, 0.5859], ["N", 0.3333, 0.4994, 0.5858], ["N", 0.5045, 0.8352, 0.5875], ["N", 0.4969, 0.331, 0.5865], ["N", 0.667, 0.6634, 0.5864], ["N", 0.833, 0.999, 0.5866], ["N", 0.6647, 0.1676, 0.5863], ["N", 0.8316, 0.4981, 0.5863], ["N", 0.0014, 0.8331, 0.5859], ["N", 0.9989, 0.3308, 0.5852], ["Ga", 0.1679, 0.6673, 0.5444], ["Ga", 0.3339, 0.0002, 0.545], ["Ga", 0.1669, 0.1666, 0.5443], ["Ga", 0.3335, 0.5001, 0.5444], ["Ga", 0.501, 0.8341, 0.5452], ["Ga", 0.4997, 0.333, 0.5447], ["Ga", 0.6668, 0.6663, 0.5448], ["Ga", 0.8329, 0.9998, 0.5448], ["Ga", 0.6661, 0.1668, 0.5449], ["Ga", 0.8324, 0.4996, 0.5445], ["Ga", 0.0003, 0.8332, 0.5445], ["Ga", 0.9995, 0.3325, 0.544], ["N", 0.0, 0.5, 0.5307], ["N", 0.1667, 0.8333, 0.5307], ["N", 0.0, 0.0, 0.5307], ["N", 0.1667, 0.3333, 0.5307], ["N", 0.3333, 0.6667, 0.5307], ["N", 0.3333, 0.1667, 0.5307], ["N", 0.5, 0.5, 0.5307], ["N", 0.6667, 0.8333, 0.5307], ["N", 0.5, 0.0, 0.5307], ["N", 0.6667, 0.3333, 0.5307], ["N", 0.8333, 0.6667, 0.5307], ["N", 0.8333, 0.1667, 0.5307], ["Ga", 0.0, 0.5, 0.4889], ["Ga", 0.1667, 0.8333, 0.4889], ["Ga", 0.0, 0.0, 0.4889], ["Ga", 0.1667, 0.3333, 0.4889], ["Ga", 0.3333, 0.6667, 0.4889], ["Ga", 0.3333, 0.1667, 0.4889], ["Ga", 0.5, 0.5, 0.4889], ["Ga", 0.6667, 0.8333, 0.4889], ["Ga", 0.5, 0.0, 0.4889], ["Ga", 0.6667, 0.3333, 0.4889], ["Ga", 0.8333, 0.6667, 0.4889], ["Ga", 0.8333, 0.1667, 0.4889], ["N", 0.1667, 0.6667, 0.4752], ["N", 0.3333, 1.0, 0.4752], ["N", 0.1667, 0.1667, 0.4752], ["N", 0.3333, 0.5, 0.4752], ["N", 0.5, 0.8333, 0.4752], ["N", 0.5, 0.3333, 0.4752], ["N", 0.6667, 0.6667, 0.4752], ["N", 0.8333, 1.0, 0.4752], ["N", 0.6667, 0.1667, 0.4752], ["N", 0.8333, 0.5, 0.4752], ["N", 0.0, 0.8333, 0.4752], ["N", 1.0, 0.3333, 0.4752], ["Ga", 0.1667, 0.6667, 0.4333], ["Ga", 0.3333, 1.0, 0.4333], ["Ga", 0.1667, 0.1667, 0.4333], ["Ga", 0.3333, 0.5, 0.4333], ["Ga", 0.5, 0.8333, 0.4333], ["Ga", 0.5, 0.3333, 0.4333], ["Ga", 0.6667, 0.6667, 0.4333], ["Ga", 0.8333, 1.0, 0.4333], ["Ga", 0.6667, 0.1667, 0.4333], ["Ga", 0.8333, 0.5, 0.4333], ["Ga", 0.0, 0.8333, 0.4333], ["Ga", 1.0, 0.3333, 0.4333], ["N", 0.0, 0.5, 0.4197], ["N", 0.1667, 0.8333, 0.4197], ["N", 0.0, 0.0, 0.4197], ["N", 0.1667, 0.3333, 0.4197], ["N", 0.3333, 0.6667, 0.4197], ["N", 0.3333, 0.1667, 0.4197], ["N", 0.5, 0.5, 0.4197], ["N", 0.6667, 0.8333, 0.4197], ["N", 0.5, 0.0, 0.4197], ["N", 0.6667, 0.3333, 0.4197], ["N", 0.8333, 0.6667, 0.4197], ["N", 0.8333, 0.1667, 0.4197], ["Ga", 0.0, 0.5, 0.3778], ["Ga", 0.1667, 0.8333, 0.3778], ["Ga", 0.0, 0.0, 0.3778], ["Ga", 0.1667, 0.3333, 0.3778], ["Ga", 0.3333, 0.6667, 0.3778], ["Ga", 0.3333, 0.1667, 0.3778], ["Ga", 0.5, 0.5, 0.3778], ["Ga", 0.6667, 0.8333, 0.3778], ["Ga", 0.5, 0.0, 0.3778], ["Ga", 0.6667, 0.3333, 0.3778], ["Ga", 0.8333, 0.6667, 0.3778], ["Ga", 0.8333, 0.1667, 0.3778], ["N", 0.1667, 0.6667, 0.3641], ["N", 0.3333, 1.0, 0.3641], ["N", 0.1667, 0.1667, 0.3641], ["N", 0.3333, 0.5, 0.3641], ["N", 0.5, 0.8333, 0.3641], ["N", 0.5, 0.3333, 0.3641], ["N", 0.6667, 0.6667, 0.3641], ["N", 0.8333, 1.0, 0.3641], ["N", 0.6667, 0.1667, 0.3641], ["N", 0.8333, 0.5, 0.3641], ["N", 0.0, 0.8333, 0.3641], ["N", 1.0, 0.3333, 0.3641], ["H", 0.3333, 1.0, 0.3423], ["H", 0.1667, 0.1667, 0.3423], ["H", 0.3333, 0.5, 0.3423], ["H", 0.5, 0.8333, 0.3423], ["H", 0.6667, 0.6667, 0.3423], ["H", 0.6667, 0.1667, 0.3423], ["H", 0.8333, 0.5, 0.3423], ["H", 0.0, 0.8333, 0.3423], ["H", 1.0, 0.3333, 0.3423], ["Ga", 0.9992, 0.5026, 0.0053], ["Ga", 0.1664, 0.8387, 0.9995], ["Ga", 0.0027, 0.0021, 0.9971], ["Ga", 0.1717, 0.3312, 0.9993], ["Ga", 0.3326, 0.6667, 0.998], ["Ga", 0.3419, 0.1702, 0.002], ["Ga", 0.5021, 0.5034, 0.0015], ["Ga", 0.6587, 0.8323, 0.9994], ["Ga", 0.4965, 0.9981, 0.9973], ["Ga", 0.67, 0.3283, 0.9974], ["Ga", 0.8312, 0.6695, 0.9995], ["Ga", 0.8282, 0.167, 0.0048], ["N", 0.1652, 0.6693, 0.0132], ["N", 0.3363, 0.0006, 0.0143], ["N", 0.1679, 0.1634, 0.0136], ["N", 0.3302, 0.5002, 0.014], ["N", 0.4971, 0.8348, 0.0135], ["N", 0.5108, 0.3388, 0.0144], ["N", 0.6671, 0.6718, 0.0143], ["N", 0.8335, 0.0012, 0.0124], ["N", 0.6612, 0.1614, 0.0146], ["N", 0.8314, 0.5008, 0.0129], ["N", 0.998, 0.8359, 0.0133], ["N", 0.001, 0.3337, 0.0124], ["Ga", 0.1688, 0.6692, 0.0555], ["Ga", 0.3345, 0.0, 0.0554], ["Ga", 0.1665, 0.1651, 0.0552], ["Ga", 0.3332, 0.5007, 0.0552], ["Ga", 0.4997, 0.8342, 0.0548], ["Ga", 0.502, 0.3344, 0.0555], ["Ga", 0.6667, 0.6676, 0.0555], ["Ga", 0.8334, 0.9982, 0.0552], ["Ga", 0.6635, 0.1653, 0.0559], ["Ga", 0.8309, 0.5002, 0.0555], ["Ga", 1.0, 0.8342, 0.0548], ["Ga", 0.0015, 0.3332, 0.0562], ["N", 0.0, 0.5, 0.0692], ["N", 0.1667, 0.8333, 0.0692], ["N", 0.0, 0.0, 0.0692], ["N", 0.1667, 0.3333, 0.0692], ["N", 0.3333, 0.6667, 0.0692], ["N", 0.3333, 0.1667, 0.0692], ["N", 0.5, 0.5, 0.0692], ["N", 0.6667, 0.8333, 0.0692], ["N", 0.5, 0.0, 0.0692], ["N", 0.6667, 0.3333, 0.0692], ["N", 0.8333, 0.6667, 0.0692], ["N", 0.8333, 0.1667, 0.0692], ["Ga", 0.0, 0.5, 0.1111], ["Ga", 0.1667, 0.8333, 0.1111], ["Ga", 0.0, 0.0, 0.1111], ["Ga", 0.1667, 0.3333, 0.1111], ["Ga", 0.3333, 0.6667, 0.1111], ["Ga", 0.3333, 0.1667, 0.1111], ["Ga", 0.5, 0.5, 0.1111], ["Ga", 0.6667, 0.8333, 0.1111], ["Ga", 0.5, 0.0, 0.1111], ["Ga", 0.6667, 0.3333, 0.1111], ["Ga", 0.8333, 0.6667, 0.1111], ["Ga", 0.8333, 0.1667, 0.1111], ["N", 0.1667, 0.6667, 0.1248], ["N", 0.3333, 1.0, 0.1248], ["N", 0.1667, 0.1667, 0.1248], ["N", 0.3333, 0.5, 0.1248], ["N", 0.5, 0.8333, 0.1248], ["N", 0.5, 0.3333, 0.1248], ["N", 0.6667, 0.6667, 0.1248], ["N", 0.8333, 1.0, 0.1248], ["N", 0.6667, 0.1667, 0.1248], ["N", 0.8333, 0.5, 0.1248], ["N", 0.0, 0.8333, 0.1248], ["N", 1.0, 0.3333, 0.1248], ["Ga", 0.1667, 0.6667, 0.1666], ["Ga", 0.3333, 1.0, 0.1666], ["Ga", 0.1667, 0.1667, 0.1666], ["Ga", 0.3333, 0.5, 0.1666], ["Ga", 0.5, 0.8333, 0.1666], ["Ga", 0.5, 0.3333, 0.1666], ["Ga", 0.6667, 0.6667, 0.1666], ["Ga", 0.8333, 1.0, 0.1666], ["Ga", 0.6667, 0.1667, 0.1666], ["Ga", 0.8333, 0.5, 0.1666], ["Ga", 0.0, 0.8333, 0.1666], ["Ga", 1.0, 0.3333, 0.1666], ["N", 0.0, 0.5, 0.1803], ["N", 0.1667, 0.8333, 0.1803], ["N", 0.0, 0.0, 0.1803], ["N", 0.1667, 0.3333, 0.1803], ["N", 0.3333, 0.6667, 0.1803], ["N", 0.3333, 0.1667, 0.1803], ["N", 0.5, 0.5, 0.1803], ["N", 0.6667, 0.8333, 0.1803], ["N", 0.5, 0.0, 0.1803], ["N", 0.6667, 0.3333, 0.1803], ["N", 0.8333, 0.6667, 0.1803], ["N", 0.8333, 0.1667, 0.1803], ["Ga", 0.0, 0.5, 0.2221], ["Ga", 0.1667, 0.8333, 0.2221], ["Ga", 0.0, 0.0, 0.2221], ["Ga", 0.1667, 0.3333, 0.2221], ["Ga", 0.3333, 0.6667, 0.2221], ["Ga", 0.3333, 0.1667, 0.2221], ["Ga", 0.5, 0.5, 0.2221], ["Ga", 0.6667, 0.8333, 0.2221], ["Ga", 0.5, 0.0, 0.2221], ["Ga", 0.6667, 0.3333, 0.2221], ["Ga", 0.8333, 0.6667, 0.2221], ["Ga", 0.8333, 0.1667, 0.2221], ["N", 0.1667, 0.6667, 0.2358], ["N", 0.3333, 1.0, 0.2358], ["N", 0.1667, 0.1667, 0.2358], ["N", 0.3333, 0.5, 0.2358], ["N", 0.5, 0.8333, 0.2358], ["N", 0.5, 0.3333, 0.2358], ["N", 0.6667, 0.6667, 0.2358], ["N", 0.8333, 1.0, 0.2358], ["N", 0.6667, 0.1667, 0.2358], ["N", 0.8333, 0.5, 0.2358], ["N", 0.0, 0.8333, 0.2358], ["N", 1.0, 0.3333, 0.2358], ["H", 0.3333, 1.0, 0.2576], ["H", 0.1667, 0.1667, 0.2576], ["H", 0.3333, 0.5, 0.2576], ["H", 0.5, 0.8333, 0.2576], ["H", 0.6667, 0.6667, 0.2576], ["H", 0.6667, 0.1667, 0.2576], ["H", 0.8333, 0.5, 0.2576], ["H", 0.0, 0.8333, 0.2576], ["H", 1.0, 0.3333, 0.2576], ["O", 0.1058, 0.6092, 0.686], ["O", 0.0087, 0.0805, 0.8836], ["Zr", 0.4885, 0.3385, 0.668], ["O", 0.5011, 0.1743, 0.9091], ["Zr", 0.3735, 0.5113, 0.8844], ["O", 0.5009, 0.0149, 0.6413], ["O", 0.5524, 0.6426, 0.8555], ["Zr", 0.6337, 0.5327, 0.79], ["O", 0.9112, 0.1466, 0.7442], ["O", 0.3021, 0.5956, 0.7463], ["Zr", 0.0846, 0.7199, 0.8331], ["O", 0.9487, 0.0179, 0.6909], ["O", 0.2191, 0.366, 0.91], ["O", 0.4946, 0.1707, 0.6838], ["Zr", 0.4905, 0.2948, 0.8731], ["O", 0.1397, 0.1655, 0.8184], ["O", 0.0564, 0.4346, 0.7392], ["O", 0.8334, 0.8376, 0.744], ["O", 0.4218, 0.6929, 0.899], ["Sc", 0.5185, 0.6457, 0.6659], ["Zr", 0.5958, 0.1976, 0.7707], ["O", 0.7349, 0.2979, 0.9633], ["O", 0.2933, 0.8064, 0.8471], ["O", 0.8138, 0.9069, 0.8476], ["Zr", 0.9432, 0.8129, 0.78], ["O", 0.1105, 0.3619, 0.7916], ["Zr", 0.102, 0.0169, 0.8508], ["O", 0.3327, 0.8892, 0.9089], ["O", 0.5846, 0.5021, 0.6932], ["Zr", 0.1774, 0.5118, 0.6611], ["O", 0.7864, 0.6876, 0.8138], ["O", 0.9586, 0.5165, 0.842], ["O", 0.9842, 0.7911, 0.8623], ["O", 0.5713, 0.9218, 0.8502], ["Zr", 0.4296, 0.7249, 0.835], ["O", 0.4887, 0.501, 0.9633], ["Zr", 0.4385, 0.9821, 0.8722], ["O", 0.0768, 0.8942, 0.8152], ["O", 0.4883, 0.485, 0.6394], ["Zr", 0.7357, 0.9944, 0.8162], ["O", 0.3141, 0.1595, 0.641], ["O", 0.6449, 0.3336, 0.6405], ["O", 0.604, 0.3455, 0.7954], ["Zr", 0.7917, 0.3409, 0.8564], ["O", 0.7966, 0.3286, 0.8974], ["Sc", 0.452, 0.8157, 0.9323], ["O", 0.8221, 0.3791, 0.6853], ["O", 0.7382, 0.1086, 0.6986], ["Zr", 0.4849, 0.715, 0.7662], ["O", 0.0582, 0.6798, 0.7898], ["Zr", 0.6839, 0.1863, 0.9269], ["O", 0.8203, 0.1597, 0.8502], ["Zr", 0.3651, 0.3421, 0.9404], ["O", 0.2819, 0.2534, 0.6931], ["O", 0.3206, 0.678, 0.7975], ["O", 0.0714, 0.3243, 0.6906], ["Zr", 0.1041, 0.1731, 0.6682], ["O", 0.3939, 0.1998, 0.9642], ["O", 0.5759, 0.1842, 0.8547], ["Sc", 0.1385, 0.5552, 0.7752], ["O", 0.2675, 0.5243, 0.8487], ["O", 0.4856, 0.427, 0.9048], ["Zr", 0.0618, 0.1747, 0.9235], ["O", 0.1732, 0.2967, 0.9613], ["O", 0.8213, 0.6825, 0.9609], ["O", 0.6872, 0.7783, 0.6946], ["O", 0.5894, 0.7981, 0.8042], ["O", 0.6655, 0.1001, 0.7945], ["Zr", 0.7309, 0.6502, 0.7239], ["Zr", 0.784, 0.0126, 0.8816], ["O", 0.681, 0.4627, 0.8601], ["O", 0.9687, 0.0008, 0.9573], ["O", 0.7645, 0.8105, 0.8991], ["O", 0.4387, 0.4994, 0.8007], ["O", 0.4995, 0.011, 0.9573], ["O", 0.0991, 0.0013, 0.7596], ["O", 0.8047, 0.6086, 0.7612], ["Zr", 0.931, 0.5748, 0.6686], ["O", 0.6484, 0.837, 0.9594], ["Sc", 0.7696, 0.9622, 0.7226], ["O", 0.5874, 0.8808, 0.7437], ["Zr", 0.3181, 0.9957, 0.662], ["O", 0.8879, 0.7054, 0.6933], ["O", 0.3397, 0.5429, 0.6893], ["Zr", 0.2269, 0.4219, 0.7229], ["O", 0.3538, 0.3397, 0.855], ["Zr", 0.2534, 0.1038, 0.7301], ["O", 0.683, 0.8029, 0.6401], ["O", 0.0042, 0.0037, 0.6388], ["Zr", 0.8553, 0.8392, 0.6649], ["Zr", 0.3152, 0.0208, 0.9363], ["O", 0.1806, 0.8386, 0.639], ["O", 0.8549, 0.1287, 0.9215], ["Zr", 0.2617, 0.3811, 0.8207], ["Zr", 0.8022, 0.8235, 0.9408], ["O", 0.2241, 0.2674, 0.7476], ["O", 0.2105, 0.9733, 0.6972], ["O", 0.6061, 0.9988, 0.9024], ["O", 0.2947, 0.0628, 0.8636], ["O", 0.8128, 0.1709, 0.6383], ["O", 0.0142, 0.5059, 0.6364], ["O", 0.1785, 0.8853, 0.9624], ["O", 0.3293, 0.6881, 0.9606], ["O", 0.7456, 0.3082, 0.7446], ["Zr", 0.7589, 0.7027, 0.8585], ["Zr", 0.8802, 0.2927, 0.7199], ["O", 0.2202, 0.1271, 0.9221], ["O", 0.8627, 0.6808, 0.6392], ["O", 0.3524, 0.6526, 0.6395], ["O", 0.5637, 0.5907, 0.7525], ["Zr", 0.6789, 0.1793, 0.6643], ["Zr", 0.0478, 0.1562, 0.775], ["O", 0.4129, 0.1193, 0.7503], ["O", 0.8867, 0.9825, 0.7928], ["O", 0.1543, 0.3301, 0.6382]]}, "definitions": "The barrier for holes is the channel's valence edge less the insulator's, and that for electrons is the insulator's conduction edge less the channel's. By our own rule, the glass's valence edge passes over one filled level for every 20 anions, which in oxides usually puts it 0.2 to 0.7 eV under the highest, and with nitrogen can put it further. Its conduction edge passes over up to as many empty levels that are spread over fewer than ten atoms.", "run_times": ["r²SCAN and HSE06 on the channel's crystal (4 atoms): 11 s on 16 vCPUs (Intel Xeon).", "melt, quench and vibrations of the glass with PET-MAD, 6 runs (103 atoms): 1,187 to 2,094 s each on 4 vCPUs (AMD EPYC, Intel Xeon).", "r²SCAN relaxation of the glass in the DFT code, 6 runs (103 atoms): 127 to 1,680 s each on 16 vCPUs (AMD EPYC, Intel Xeon).", "levels of the glass in the DFT code, once with HSE06 and twice with dielectric-dependent PBE0, 6 runs (103 atoms): 206 to 635 s each on 16 vCPUs (AMD EPYC, Intel Xeon).", "melt and quench of the insulator on the channel with PET-MAD, 10 runs (283 atoms): 643 to 2,051 s each on 16 vCPUs (AMD EPYC, Intel Xeon).", "r²SCAN relaxation of the stack in the DFT code, 10 runs (373 atoms): 354 to 1,559 s each on 16 vCPUs (AMD EPYC, Intel Xeon)."]}